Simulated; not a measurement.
{"formula": "BaHCl", "space_group": "P4/nmm", "property": "electronic permittivity and Born charges", "method": {"name": "HSE06 perturbation theory, with the ions held, on the structure from r²SCAN", "program": "dft", "known_error": "In our tests of HSE06 on 19 crystals without moments, the electronic permittivity was typically 2% from the measured one, and at worst 35% too low."}, "notes": ["The indices and the reflectance, at normal incidence, hold well below the gap and above the vibrations, and the polarisability is by Clausius and Mossotti's relation. A single permittivity is a mean over directions, and the single index and the reflectance follow from the mean electronic permittivity. The principal indices are listed lowest first, and the birefringence is their spread.", "Tensors have x along a and y in the plane of a and b, and a Born tensor is that of the atom at its site's listed position, with a row for each direction of the field.", "The structure's stability wasn't tested in HSE06.", "The remaining notes are on the crystal's structure and ground state.", "The gap in r²SCAN is typically 20 to 30% too narrow, by our tests."], "values": {"electronic_permittivity": 3.34, "refractive_index": 1.83, "principal_refractive_indices": [1.817, 1.831, 1.831], "birefringence": 0.014, "reflectance_below_the_gap": 0.085, "electronic_polarisability_Å3_per_formula_unit": 7.32, "electronic_permittivity_tensor": [[3.35, 0, 0], [0, 3.35, 0], [0, 0, 3.3]], "born_charges_e": [{"site": "Ba", "mean": 2.38, "tensor": [[2.41, 0, 0], [0, 2.41, 0], [0, 0, 2.32]]}, {"site": "H", "mean": -1.01, "tensor": [[-1.05, 0, 0], [0, -1.05, 0], [0, 0, -0.95]]}, {"site": "Cl", "mean": -1.37, "tensor": [[-1.36, 0, 0], [0, -1.36, 0], [0, 0, -1.38]]}]}, "structure": {"origin_choice": 2, "cell": {"a": 4.401, "c": 7.233}, "sites": [["Ba", "2c", 0.25, 0.25, 0.2075], ["H", "2a", 0.75, 0.25, 0], ["Cl", "2c", 0.25, 0.25, 0.654]], "relaxed_in": "r²SCAN", "starting_structure": "a measured one from the Crystallography Open Database"}, "ground_state": {"method": "r²SCAN", "program": "dft", "energy_above_hull_meV_per_atom": 0, "magnetic_order": "none"}, "run_times": {"this_property": ["HSE06 single point (6 atoms, 16 k-points): 5 s on 16 vCPUs (AMD EPYC).", "HSE06 DFPT permittivity and Born charges with their ground state (6 atoms, 16 k-points, 72-point k-mesh for the field's response in a reduced basis, 192-point k-mesh for the sum of the electric susceptibility, 3×3×3 k-mesh for the exact exchange in that response): 7.9 min on 16 vCPUs (AMD EPYC).", "Together these used 2.1 vCPU-hours."]}}